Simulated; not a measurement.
{"formula": "Rb2PuBr4F2", "space_group": "C2/m", "property": "relaxed structure and formation energy", "method": {"name": "r²SCAN+rVV10", "program": "dft", "known_error": "On compounds of Pa to Cm in our tests, with or without rVV10, it missed over 50 measured formation enthalpies by 0.07 to 0.08 eV per atom and 147 volumes by 2.2% on average."}, "notes": ["A learned potential took the relaxation's first steps, and DFT finished it. No distortion of lower symmetry was looked for, except any that an order of spins or orbitals brings, so the crystal may be unstable against one.", "The values with spin–orbit coupling rest on a further run, with no atom moved and the spins started along c. All the others leave it out. With Pa to Cm we haven't tested the coupling's effect on the formation energy against measurement, and it can differ much between functionals and between programs.", "The hull is built from a list of measured and predicted phases of these elements, in the same method. Most of those were relaxed by a learned potential and then loosely by DFT, which in a few left the potential's cell as it was.", "In our tests the cohesive energies of Th to Cm missed by up to 1 eV per atom.", "The density takes Pu's mass number as 244.", "The formation energy is relative to bcc Rb, distorted δ-Pu (not its usual form, antiferromagnetic in r²SCAN+rVV10, unlike the real metal), solid Br₂ and F₂ molecules.", "Our list of phases has no other structure of this formula, so none was compared.", "A partly filled 5f shell has several states in r²SCAN, and a calculation can end in one that is up to 0.1 eV per atom above the lowest, with another gap and another ranking of the magnetic orders.", "The moments on plutonium are the spins alone, without the orbital moment, which opposes the spin and is usually as large or larger. The real moments on plutonium, and their order, may be quite different, or they may vanish.", "Plutonium has no stable isotope, so this crystal is radioactive.", "r²SCAN+rVV10 can choose the wrong magnetic order, or give one to a crystal that really has none."], "caution": "Some of these results are doubtful; see the notes after them.", "structure": {"cell": {"a": 11.766, "b": 7.919, "c": 5.824, "beta": 101.33}, "sites": [["Rb", "4i", 0.3311, 0, 0.6753], ["Pu", "2a", 0, 0, 0], ["Br", "8j", 0.1042, 0.2601, 0.7931], ["F", "4i", 0.1413, 0, 0.2794]], "relaxed_in": "r²SCAN+rVV10", "before_relaxation": {"source": "a calculated one from the Alexandria database", "space_group": "C2/m", "cell": {"a": 12.253, "b": 8.05, "c": 6.051, "beta": 102.04}, "sites": [["Rb", "4i", 0.3275, 0, 0.6746], ["Pu", "2a", 0, 0, 0], ["Br", "8j", 0.1018, 0.2542, 0.7979], ["F", "4i", 0.1368, 0, 0.2717]]}}, "values": {"formation_energy_eV_per_atom": -2.406, "energy_above_hull_meV_per_atom": 54, "cohesive_energy_eV_per_atom": 3.86, "band_gap_eV": 1.09, "gap_is_direct": false, "least_direct_gap_eV": 1.18, "density_g_per_cm3": 4.82, "volume_Å3_per_atom": 29.56, "magnetic_order": "ferromagnetic", "kind_of_order_is_decided_in_this_method": false, "net_moment_μB_per_formula_unit": 4.0, "formation_energy_with_spin_orbit_eV_per_atom": -2.421, "band_gap_with_spin_orbit_eV": 1.1, "dimensions_of_bonding": 3, "is_polar": false, "nearest_neighbours_Å": {"Pu–F": 2.08, "Pu–Br": 2.79, "Rb–F": 2.88}, "neighbours": {"Rb": "1 F at 2.88 Å and 8 Br at 3.53 to 3.68 Å", "Pu": "2 F at 2.08 Å (180° apart) and 4 Br at 2.79 Å [PuF₂Br₄ octahedron, angles 85 to 95°]", "Br": "1 Pu at 2.79 Å and 4 Rb at 3.53 to 3.68 Å", "F": "1 Pu at 2.08 Å and 1 Rb at 2.88 Å"}, "lowest_mixture_of_other_formulas": [{"formula": "Rb2PuBr6", "space_group": "P6_3mc", "share_of_atoms": 0.333, "formation_energy_eV_per_atom": -1.833, "structure_is_by_analogy": true}, {"formula": "PuF3", "space_group": "P6_3cm", "share_of_atoms": 0.296, "formation_energy_eV_per_atom": -4.221, "structure_is_by_analogy": true}, {"formula": "RbBr", "space_group": "Pm-3m", "share_of_atoms": 0.222, "formation_energy_eV_per_atom": -1.985, "structure_is_from": "the Materials Project"}, {"formula": "RbBr3", "space_group": "Pnma", "share_of_atoms": 0.148, "formation_energy_eV_per_atom": -1.063, "structure_is_by_analogy": true}], "energy_above_that_mixture_meV_per_atom": 54}, "notes_on_the_results": {"notes": ["The lowest orders that were compared lie within 1 meV per magnetic atom of each other, so in this method the crystal would order only below about 10 K, if at all, unless other pairs of spins couple more strongly.", "The RbBr in the mixture lies 3 meV per atom below its usual form, which is in space group Fm-3m (COD 9009737).", "The magnetic order is undecided, since the lowest states are too close to rank with confidence.", "The gap depends on the order: in r²SCAN+rVV10 and on the same k-points, another state, with opposed spins and no net moment, has a gap that is 0.14 eV wider.", "The band gap is indirect, from the zone-boundary point k = (0, 0, 0.5) to the zone-boundary point k = (0.5, 0.5, 0). Both edges of the gap belong to the majority spin. The least direct gap within one spin lies at the zone-boundary point k = (0, 0, 0.5). r²SCAN puts the filled 5f levels of plutonium too high and the empty ones too low, so the real gap may be much wider than r²SCAN's, as it was by 1.5 to 2 eV in our tests of three dioxides. Here k is in the reciprocal axes of the conventional cell."]}, "run_times": {"relaxation_and_ground_state": ["The learned potential PET-OMat, first guess at the structure, which DFT may not use (9 atoms): 11 s on 4 vCPUs (AMD EPYC).", "r²SCAN+rVV10 single point, 5 runs (9 atoms, spin-polarised): from 22 s (48 k-points, light settings) to 70 s (36 k-points, light settings) on 4 vCPUs, summing to 2.9 min.", "r²SCAN+rVV10 single point, 8 runs (spin-polarised): from 13 s (18 atoms, 18 k-points, light settings) to 67 s (18 atoms, 98 k-points) on 16 vCPUs, summing to 4.5 min.", "r²SCAN+rVV10 relaxation (9 atoms, 32 k-points, spin-polarised, 7 steps): 39 s on 16 vCPUs (AMD EPYC).", "r²SCAN+rVV10 single point with band energies, 2 runs (9 atoms, 196 k-points, spin-polarised): 25 s (bands at 27 k-points) and 43 s (bands at 85 k-points) on 16 vCPUs.", "r²SCAN+rVV10 single point with band energies (9 atoms, 24 k-points, bands at 12 k-points, spin-polarised): 75 s on 4 vCPUs (Intel Xeon).", "r²SCAN+rVV10+SOC single point with band energies (9 atoms, 24 k-points, bands at 12 k-points): 60 s on 16 vCPUs (Intel Xeon).", "Together these used 2.2 vCPU-hours."]}}